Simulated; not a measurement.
{"material": "amorphous SiO₂/largely crystalline HfO₂ with an oxide layer of Ho, at 10.9×10¹⁴ cations/cm²", "family": "thinner and thicker dipole layers between amorphous silica and largely crystalline hafnia", "design": {"dopant": "Ho", "codopant": null, "share": 50, "cations": 12}, "added_cations_1e14_per_cm2": {"Ho": 10.88}, "method": "Learned potentials made this structure. NEP89 quenched the two films, and PET-MAD relaxed them, and then, with every mass set to 25 u, melted the middle of the stack at 5000 K, held it at 3200 K for 4.5 ps, cooled it to 1400 K in 9 ps and then to 100 K, and relaxed it. r²SCAN in our DFT code at 500 eV (PAW, Γ point, dipole correction) then relaxed it for up to 12 steps, towards 0.12 eV/Å. Atoms tagged 0 stayed where the potentials put them, and those tagged 2 moved as one body. The undoped stacks' and crystalline oxides' values were calculated beforehand in our DFT code, with the same PAW files. A threshold shift is the vacuum step of a blank, which is the same stack with a layer of HfO₂, less this stack's. The learned potential is poor for open 4f shells, so it melted Y in place of Ho, and only the DFT relaxation tells the two apart. There Ho is trivalent, with its 4f electrons held in the core, so their levels are left out of the gap. The blank's layer has as many cations as this one. What HSE06 adds to the blank is taken from a blank with eight. No cell was tested for whether bonds still join the silica to the hafnia.", "check_against_measurements": "At this dose the method failed its check. With La, Al and Y, mean shifts from the blank were 0.37 V off, where predicting no shift gives 0.29, though the three came out in the measured order. From the stack with no layer, which wasn't the check's zero, they were 0.20 V off. The measured values were interpolated or scaled from other doses, and the other elements and quantities are unchecked at this one. No measured shift was compared for Ho.", "limits": "There is no silicon channel, gate metal or fixed charge, and the layer was put at the interface by hand. The potentials have no explicit long-range electrostatics. PET-MAD's energies favour large dipoles more than r²SCAN's do, so it probably exaggerates differences between layers. The slab's free faces can set its gap. The melt's height is fixed by an assumed volume for each oxide, which the added thickness mostly repeats.", "note": "This is one small glass. Its step scatters from glass to glass by 0.6 to 1.2 V, depending on the layer, so only the mean of many is a prediction. A state's shares are as our DFT code divides it among the atoms, and another division would give other shares.", "caution": "Some of these results are doubtful; see the notes after them.", "zero_of_the_shifts": "The blank only adds HfO₂ to HfO₂, which should shift nothing, yet its vacuum step lies 0.41 ± 0.05 V from that of the stack with no layer, for an unknown cause. So the zero of these shifts is unsure by about that much, and those from the blank were mostly more negative than the measured ones.", "threshold_shift_of_all_cells_V": {"mean": -0.715, "standard_error": 0.075, "cells": 128, "mean_from_the_stack_with_no_layer": -0.305}, "r2SCAN": {"vacuum_step_hafnia_less_silica_eV": -1.103, "slab_gap_eV": 4.351, "highest_filled_state_shares": {"O": 0.95, "Si": 0.0, "Hf": 0.05, "Ho": 0.0}, "lowest_empty_state_shares": {"O": 0.51, "Si": 0.01, "Hf": 0.34, "Ho": 0.14}, "threshold_shift_V": -0.335, "largest_force_left_eV_per_angstrom": 0.382, "dopants": {"Ho": {"effective_coordination_number": 5.44, "oxygen_bond_angstrom": 2.268, "share_of_its_oxygens_on_Si": 0.3, "share_of_its_oxygens_on_Hf": 0.68}}, "Si_O_Si_bridges": 42, "oxygens_on_one_Si": 12, "O_O_bonds": 0}, "structure_from_the_learned_potentials": {"cell_angstrom": [10.5, 10.5, 31.0], "elements": "O Si Si O O Si Si O O Si O O O O O O Si Si O O O O O Si O O O O O Si O O Si Si Si O O O O O Si O Si O O Si O Si O O O O O O Si Si Si O Si O Si O O O O O Si Si Si O O O O O Hf O O O O O Hf O Hf O Hf O O O O Hf O O O O O Hf O Hf Hf O Hf O O Hf Hf O O O O Hf O O Hf O O Hf Hf O Hf Hf O Hf Hf O O O Hf O O O O Hf O Hf O O Hf Hf O O O O O O O O Ho O Ho O O O Ho O Ho O Ho O Ho O O Ho O O Ho Ho Ho O O Ho O O Ho O", "tags": "100010010110110111110011000011111010011100101100100110011100101100100111222212212121221211222221122221211212112212211212111111212112211222111111111111111111111111111111111111", "positions_angstrom": [[0.191, 3.374, 10.52], [0.858, 0.258, 6.746], [0.683, 7.931, 6.398], [0.767, 7.976, 8.028], [2.454, 4.505, 13.248], [5.648, 7.048, 6.652], [1.409, 3.101, 6.811], [4.86, 4.716, 12.172], [6.904, 7.275, 5.6], [5.09, 1.156, 13.173], [0.582, 6.309, 14.501], [8.52, 2.298, 8.273], [4.14, 2.407, 12.826], [5.56, 0.248, 11.907], [2.857, 6.079, 8.118], [4.097, 0.091, 13.9], [5.973, 7.266, 14.256], [3.486, 3.779, 12.256], [8.817, 7.643, 11.292], [2.102, 8.233, 9.887], [10.346, 3.455, 6.552], [1.143, 9.414, 5.864], [9.767, 1.181, 15.924], [9.2, 9.216, 11.491], [4.306, 6.373, 5.996], [8.108, 4.556, 7.052], [7.948, 8.412, 7.685], [8.141, 2.042, 5.8], [8.052, 10.3, 11.106], [7.539, 2.542, 9.543], [8.847, 5.048, 11.696], [3.927, 4.191, 18.633], [5.056, 6.244, 11.623], [8.178, 8.204, 6.064], [6.544, 0.099, 10.66], [1.36, 10.481, 8.268], [1.685, 6.778, 5.87], [2.867, 3.413, 10.779], [6.19, 9.374, 9.654], [5.046, 6.866, 15.556], [8.206, 0.493, 6.354], [6.148, 6.028, 7.8], [9.474, 3.51, 11.565], [6.993, 0.261, 7.448], [1.071, 10.224, 17.222], [2.911, 10.251, 14.95], [1.627, 2.932, 8.398], [8.802, 3.104, 6.877], [10.346, 9.502, 10.312], [5.395, 8.51, 7.382], [6.852, 3.969, 9.303], [8.297, 2.592, 10.956], [3.916, 6.549, 10.536], [9.749, 0.4, 6.868], [2.838, 5.842, 6.524], [1.585, 3.815, 9.85], [8.161, 6.26, 10.846], [6.553, 6.36, 11.046], [6.639, 9.308, 8.117], [1.596, 1.596, 6.178], [0.266, 10.401, 15.808], [2.412, 4.269, 6.238], [4.934, 7.207, 12.962], [6.406, 1.436, 9.766], [9.667, 7.594, 5.874], [8.064, 9.692, 5.359], [2.561, 6.672, 9.617], [0.899, 9.18, 9.119], [7.376, 5.182, 8.369], [8.422, 6.024, 9.264], [9.725, 9.184, 15.604], [1.508, 5.463, 10.0], [4.667, 6.544, 23.83], [4.337, 8.293, 25.641], [3.188, 10.044, 25.215], [7.146, 4.794, 25.594], [10.415, 3.16, 20.25], [9.59, 8.296, 25.638], [7.188, 10.047, 23.635], [4.116, 10.122, 21.174], [0.525, 1.294, 24.108], [2.76, 8.107, 20.581], [5.781, 4.793, 24.116], [0.557, 8.648, 21.943], [3.191, 3.043, 25.212], [1.894, 4.799, 25.591], [6.353, 4.442, 16.459], [7.194, 6.538, 23.633], [2.085, 4.418, 15.941], [6.814, 10.16, 21.555], [4.664, 3.044, 23.822], [4.663, 10.046, 23.83], [9.916, 6.547, 23.825], [1.892, 1.294, 25.581], [9.589, 4.799, 25.641], [2.164, 10.045, 21.479], [4.64, 1.543, 18.415], [8.444, 6.544, 25.218], [5.78, 1.296, 24.12], [9.587, 1.29, 25.636], [8.443, 3.045, 25.223], [1.037, 10.146, 19.727], [1.939, 3.048, 23.628], [1.542, 2.927, 21.465], [2.764, 0.747, 18.184], [7.195, 3.044, 23.637], [3.339, 3.939, 21.356], [9.915, 3.048, 23.833], [0.887, 1.148, 22.064], [4.701, 8.641, 19.948], [9.909, 10.044, 23.82], [7.148, 8.294, 25.587], [6.654, 1.185, 18.345], [1.939, 10.041, 23.628], [1.944, 6.543, 23.628], [4.468, 2.904, 20.046], [6.849, 6.383, 21.202], [4.334, 1.298, 25.64], [1.99, 4.488, 17.876], [3.191, 6.543, 25.216], [6.259, 10.154, 19.607], [8.078, 7.904, 18.407], [10.296, 5.309, 20.175], [2.753, 1.682, 20.244], [6.038, 4.722, 21.965], [10.057, 7.42, 19.39], [0.53, 4.798, 24.114], [3.506, 0.478, 16.287], [1.896, 8.296, 25.585], [9.327, 9.35, 13.09], [8.615, 0.444, 21.151], [8.443, 10.043, 25.217], [7.145, 1.298, 25.596], [9.722, 9.31, 20.562], [5.986, 8.038, 18.093], [4.336, 4.79, 25.635], [0.529, 8.297, 24.11], [5.777, 8.295, 24.116], [0.856, 4.882, 21.954], [6.443, 2.814, 19.775], [4.955, 6.584, 20.175], [6.669, 0.194, 16.609], [2.858, 6.468, 17.329], [3.032, 8.662, 15.237], [8.271, 2.363, 18.01], [1.606, 2.39, 17.894], [10.114, 1.369, 18.35], [3.56, 9.268, 18.351], [1.681, 7.9, 18.624], [7.184, 6.226, 13.985], [8.927, 4.381, 15.311], [6.067, 1.425, 22.023], [7.03, 4.037, 14.465], [9.81, 3.007, 13.024], [5.052, 9.152, 16.445], [6.433, 1.669, 13.975], [2.949, 6.079, 21.537], [1.386, 0.175, 14.624], [0.478, 4.078, 14.49], [7.355, 6.002, 19.071], [8.571, 5.177, 21.238], [8.0, 0.084, 14.774], [1.764, 5.783, 19.669], [10.443, 4.791, 18.163], [2.725, 6.406, 15.024], [9.201, 7.274, 14.67], [7.728, 3.082, 21.514], [8.937, 9.821, 18.624], [8.528, 6.936, 16.779], [5.222, 5.853, 17.789], [7.999, 8.234, 20.699], [5.854, 8.264, 21.934], [8.357, 4.612, 17.396], [6.617, 8.723, 14.63]]}, "structure_after_r2SCAN": {"cell_angstrom": [10.5, 10.5, 31.0], "elements": "O Si Si O O Si Si O O Si O O O O O O Si Si O O O O O Si O O O O O Si O O Si Si Si O O O O O Si O Si O O Si O Si O O O O O O Si Si Si O Si O Si O O O O O Si Si Si O O O O O Hf O O O O O Hf O Hf O Hf O O O O Hf O O O O O Hf O Hf Hf O Hf O O Hf Hf O O O O Hf O O Hf O O Hf Hf O Hf Hf O Hf Hf O O O Hf O O O O Hf O Hf O O Hf Hf O O O O O O O O Ho O Ho O O O Ho O Ho O Ho O Ho O O Ho O O Ho Ho Ho O O Ho O O Ho O", "tags": "100010010110110111110011000011111010011100101100100110011100101100100111222212212121221211222221122221211212112212211212111111212112211222111111111111111111111111111111111111", "positions_angstrom": [[0.288, 3.302, 10.66], [0.858, 0.258, 6.746], [0.683, 7.931, 6.398], [0.767, 7.976, 8.028], [2.793, 4.128, 13.211], [5.648, 7.048, 6.652], [1.409, 3.101, 6.811], [4.963, 4.388, 11.654], [6.904, 7.275, 5.6], [5.317, 0.833, 13.231], [0.913, 5.67, 14.572], [8.52, 2.298, 8.273], [4.53, 2.168, 12.776], [5.798, -0.018, 11.942], [2.857, 6.079, 8.118], [4.221, -0.183, 13.839], [6.227, 6.526, 14.304], [3.737, 3.422, 12.111], [8.831, 7.749, 11.259], [2.085, 8.149, 9.895], [10.346, 3.455, 6.552], [1.143, 9.414, 5.864], [9.981, 0.308, 15.946], [9.225, 9.335, 11.391], [4.306, 6.373, 5.996], [8.108, 4.556, 7.052], [7.948, 8.412, 7.685], [8.141, 2.042, 5.8], [8.16, 10.345, 10.71], [7.536, 2.548, 9.549], [9.055, 5.163, 11.583], [4.262, 3.416, 18.485], [5.152, 5.982, 11.538], [8.178, 8.204, 6.064], [6.589, 0.066, 10.578], [1.36, 10.481, 8.268], [1.685, 6.778, 5.87], [2.9, 3.009, 10.766], [6.122, 9.355, 9.622], [5.353, 6.142, 15.64], [8.206, 0.493, 6.354], [6.148, 6.028, 7.8], [9.485, 3.579, 11.561], [6.993, 0.261, 7.448], [1.322, 9.356, 17.131], [3.214, 9.614, 14.884], [1.627, 2.932, 8.398], [8.802, 3.104, 6.877], [10.461, 9.552, 10.342], [5.395, 8.51, 7.382], [6.852, 3.969, 9.303], [8.31, 2.67, 10.947], [4.016, 6.59, 10.57], [9.749, 0.4, 6.868], [2.838, 5.842, 6.524], [1.677, 3.663, 9.909], [8.248, 6.335, 10.8], [6.649, 6.336, 11.058], [6.639, 9.308, 8.117], [1.596, 1.596, 6.178], [0.51, 9.557, 15.717], [2.412, 4.269, 6.238], [5.076, 6.506, 13.109], [6.376, 1.469, 9.812], [9.667, 7.594, 5.874], [8.064, 9.692, 5.359], [2.644, 6.619, 9.655], [0.899, 9.18, 9.119], [7.376, 5.182, 8.369], [8.439, 6.057, 9.213], [9.985, 8.37, 15.298], [1.748, 5.299, 10.106], [5.138, 5.752, 23.806], [4.808, 7.502, 25.617], [3.659, 9.252, 25.191], [7.616, 4.002, 25.57], [10.813, 2.405, 20.249], [10.061, 7.505, 25.614], [7.659, 9.256, 23.611], [4.493, 9.381, 21.129], [0.995, 0.502, 24.084], [3.15, 7.325, 20.579], [6.252, 4.002, 24.092], [0.98, 7.862, 21.924], [3.662, 2.252, 25.188], [2.364, 4.008, 25.567], [6.78, 3.751, 16.502], [7.665, 5.746, 23.609], [2.392, 3.668, 15.855], [7.306, 9.361, 21.533], [5.135, 2.252, 23.798], [5.134, 9.255, 23.806], [10.386, 5.756, 23.801], [2.363, 0.502, 25.557], [10.06, 4.008, 25.617], [2.569, 9.27, 21.466], [4.951, 0.7, 18.398], [8.915, 5.753, 25.194], [6.25, 0.505, 24.096], [10.058, 0.498, 25.612], [8.914, 2.254, 25.199], [1.462, 9.347, 19.66], [2.41, 2.256, 23.604], [1.934, 2.143, 21.429], [3.03, -0.076, 18.178], [7.665, 2.253, 23.613], [3.732, 3.166, 21.279], [10.386, 2.256, 23.809], [1.313, 0.361, 22.04], [5.066, 7.863, 19.951], [10.38, 9.253, 23.796], [7.619, 7.502, 25.563], [6.966, 0.405, 18.338], [2.41, 9.25, 23.604], [2.414, 5.752, 23.604], [4.779, 2.149, 19.908], [7.226, 5.6, 21.179], [4.804, 0.507, 25.617], [2.304, 3.689, 17.785], [3.662, 5.752, 25.192], [6.674, 9.354, 19.597], [8.331, 7.203, 18.485], [10.729, 4.543, 20.191], [3.089, 0.919, 20.18], [6.482, 3.924, 21.953], [10.485, 6.639, 19.409], [1.001, 4.007, 24.09], [3.788, -0.3, 16.296], [2.367, 7.504, 25.561], [9.3, 9.707, 12.931], [9.089, -0.38, 21.089], [8.913, 9.252, 25.193], [7.616, 0.507, 25.572], [10.188, 8.488, 20.508], [6.286, 7.282, 18.098], [4.806, 3.998, 25.612], [0.999, 7.506, 24.086], [6.248, 7.504, 24.092], [1.293, 4.124, 21.939], [6.754, 2.054, 19.746], [5.299, 5.8, 20.199], [6.911, -0.588, 16.625], [3.16, 5.715, 17.251], [3.477, 8.021, 15.035], [8.599, 1.586, 18.016], [1.902, 1.58, 17.839], [10.416, 0.533, 18.244], [3.895, 8.463, 18.33], [2.079, 7.058, 18.628], [7.414, 5.456, 14.024], [9.4, 3.848, 15.509], [6.564, 0.614, 22.006], [7.579, 3.319, 14.524], [9.631, 3.106, 13.071], [5.302, 8.408, 16.472], [6.661, 1.183, 14.102], [3.354, 5.295, 21.502], [1.652, -0.56, 14.595], [0.823, 3.562, 14.4], [7.628, 5.254, 19.084], [8.952, 4.392, 21.139], [8.205, -0.628, 14.753], [2.2, 4.996, 19.63], [10.809, 4.036, 18.182], [3.064, 5.768, 14.985], [9.421, 6.298, 14.912], [8.067, 2.323, 21.473], [9.305, 9.029, 18.578], [8.874, 6.185, 16.928], [5.559, 5.098, 17.747], [8.418, 7.44, 20.678], [6.276, 7.495, 21.902], [8.685, 3.851, 17.561], [6.89, 7.98, 14.63]]}, "notes_on_the_results": {"known_limit": "Where our DFT code holds a lanthanide's 4f shell in the core, it uses pslibrary's PAW files with an added f projector. That projector was set by agreement with VASP, so a repeat in VASP isn't wholly independent. "}, "run_times": ["melt and quench of 2 cells with the learned potential PET-MAD, 64 runs (174 atoms): 2,765 to 5,926 s each on 4 vCPUs (AMD EPYC, Intel Xeon).", "r²SCAN relaxation in our DFT code, 128 runs (174 atoms): 174 to 1,104 s each on 16 vCPUs (AMD EPYC, Intel Xeon).", "HSE06 single point in our DFT code, 4 runs (174 atoms): 585 to 1,023 s each on 16 vCPUs (AMD EPYC, Intel Xeon)."]}